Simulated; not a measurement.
{"formula": "NiCu8Zn3", "space_group": "Pm", "property": "electric field gradients and quadrupole couplings", "method": {"name": "r²SCAN", "program": "our DFT code", "known_error": "In our tests on 74 crystals, 83 quadrupole couplings of various elements lay typically 10% from the measured ones, and within 25% four times in five, though small ones can be far off."}, "notes": ["The gradients are for atoms at rest. Vzz is the tensor's principal value of largest size. A coupling is the size of eQVzz/h, for the isotope's tabulated quadrupole moment Q (Stone, IAEA, INDC(NDS)-0833, 2021). A site's number counts its element's sites in the structure's order.", "The gradient at Ni is less sure than the known error says. In our repeats of gradients over 0.3 × 10²¹ V/m² that passed our other checks, our DFT code's and VASP's sizes differed by over a quarter at 17 of 48 sites of Ni and 12 of 44 of Ir, against 4% of all others."], "caution": "Some of these results are doubtful; see the notes after them.", "structure": {"cell": {"a": 7.136, "b": 2.584, "c": 7.693, "beta": 90.07}, "sites": [["Ni", "1a", 0, 0, 0], ["Cu", "1a", 0.0015, 0, 0.3377], ["Cu", "1a", 0.5001, 0, 0.0025], ["Cu", "1a", 0.5006, 0, 0.672], ["Cu", "1a", 0.9942, 0, 0.669], ["Cu", "1b", 0.243, 0.5, 0.1682], ["Cu", "1b", 0.2439, 0.5, 0.5059], ["Cu", "1b", 0.7495, 0.5, 0.503], ["Cu", "1b", 0.7511, 0.5, 0.8347], ["Zn", "1a", 0.4917, 0, 0.3391], ["Zn", "1b", 0.2434, 0.5, 0.8384], ["Zn", "1b", 0.7617, 0.5, 0.1629]], "relaxed_in": "r²SCAN", "starting_structure": "a calculated one from the Alexandria database"}, "values": {"sites": {"Ni": {"Vzz_1e21_V_per_m2": 1.84, "asymmetry": 0.21, "isotope": "61Ni", "quadrupole_coupling_size_MHz": 7.2, "highest_NQR_line_MHz": 3.63}, "Cu1": {"Vzz_1e21_V_per_m2": -1.35, "asymmetry": 0.75, "Vzz_axis": "at 46° to its shortest bond (to Cu)", "isotope": "63Cu", "quadrupole_coupling_size_MHz": 7.16, "highest_NQR_line_MHz": 3.9}, "Cu2": {"Vzz_1e21_V_per_m2": 1.98, "asymmetry": 0.22, "Vzz_axis": "at 53° to its shortest bond (to Cu)", "isotope": "63Cu", "quadrupole_coupling_size_MHz": 10.5, "highest_NQR_line_MHz": 5.3}, "Cu3": {"Vzz_1e21_V_per_m2": 0.97, "asymmetry": 0.19, "Vzz_axis": "at 86° to its shortest bond (to Cu)", "isotope": "63Cu", "quadrupole_coupling_size_MHz": 5.14, "highest_NQR_line_MHz": 2.58}, "Cu4": {"Vzz_1e21_V_per_m2": -1.45, "asymmetry": 0.73, "Vzz_axis": "at 47° to its shortest bond (to Cu)", "isotope": "63Cu", "quadrupole_coupling_size_MHz": 7.73, "highest_NQR_line_MHz": 4.19}, "Cu5": {"Vzz_1e21_V_per_m2": 0.52, "asymmetry": 0.8, "Vzz_axis": "at 49° to its shortest bond (to Cu)", "isotope": "63Cu", "quadrupole_coupling_size_MHz": 2.78, "highest_NQR_line_MHz": 1.53}, "Cu6": {"Vzz_1e21_V_per_m2": 0.97, "asymmetry": 0.2, "Vzz_axis": "at 88° to its shortest bond (to Cu)", "isotope": "63Cu", "quadrupole_coupling_size_MHz": 5.17, "highest_NQR_line_MHz": 2.6}, "Cu7": {"Vzz_1e21_V_per_m2": 1.18, "asymmetry": 0.21, "Vzz_axis": "at 37° to its shortest bond (to Cu)", "isotope": "63Cu", "quadrupole_coupling_size_MHz": 6.25, "highest_NQR_line_MHz": 3.15}, "Cu8": {"Vzz_1e21_V_per_m2": 1.09, "asymmetry": 0.64, "Vzz_axis": "at 42° to its shortest bond (to Cu)", "isotope": "63Cu", "quadrupole_coupling_size_MHz": 5.82, "highest_NQR_line_MHz": 3.1}, "Zn1": {"Vzz_1e21_V_per_m2": -1.54, "asymmetry": 0.34, "isotope": "67Zn", "quadrupole_coupling_size_MHz": 4.56, "highest_NQR_line_MHz": 1.34}, "Zn2": {"Vzz_1e21_V_per_m2": -2.04, "asymmetry": 0.59, "isotope": "67Zn", "quadrupole_coupling_size_MHz": 6.02, "highest_NQR_line_MHz": 1.71}, "Zn3": {"Vzz_1e21_V_per_m2": 1.03, "asymmetry": 0.37, "isotope": "67Zn", "quadrupole_coupling_size_MHz": 3.03, "highest_NQR_line_MHz": 0.885}}}, "ground_state": {"method": "r²SCAN", "program": "our DFT code", "energy_above_hull_meV_per_atom": 33, "magnetic_order": "none"}, "notes_on_the_results": {"notes": ["At Cu3, a coarser mesh of k-points changes the gradient by 9%.", "At Cu5, a coarser mesh of k-points changes the gradient by 13%.", "At Cu7, a coarser mesh of k-points changes the gradient by 7%.", "By Löwdin's projections, Cu1's d orbitals hold 9.81 electrons, and dxy + dx²−y² − (dxz + dyz)/2 − dz² is 0.00, with z along the axis of Vzz; Cu2's d orbitals hold 9.82 electrons, and dxy + dx²−y² − (dxz + dyz)/2 − dz² is 0.00, with z along the axis of Vzz; Cu4's d orbitals hold 9.80 electrons, and dxy + dx²−y² − (dxz + dyz)/2 − dz² is 0.00, with z along the axis of Vzz. These counts move charge from anions to cations, so they compare only between sites with like neighbours, and to about 0.03 electron. A positive imbalance makes Vzz more positive, but uneven p orbitals, which aren't counted, often outweigh it.", "At Ni, Zn1, Zn2 and Zn3, a coarser mesh of k-points may change the gradient by up to a quarter, or by 0.04 × 10²¹ V/m² where it is small.", "Where the asymmetry is near 1, Vzz's sign and axis say little."]}, "run_times": {"this_property": ["Our DFT code, r²SCAN single point with electric field gradients, 2 runs (12 atoms): 53 s (650 k-points) and 68 s (1,330 k-points) on 16 vCPUs.", "Our DFT code, r²SCAN single point (12 atoms, 650 k-points): 60 s on 16 vCPUs (AMD EPYC).", "Together these used 48 vCPU-minutes."]}}